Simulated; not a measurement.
{"formula": "YZnAlGe2", "space_group": "P3m1", "property": "relaxed structure and formation energy", "method": {"name": "r²SCAN", "program": "dft", "known_error": "On alloys and other crystals with few anions or none in our tests, it missed measured formation enthalpies by 0.05 eV per atom and volumes by 1.5% on average. Its competing phases and elements may have used one too. Put on one zero, their energies agreed within 0.13 meV per atom in nine of ten, but about one magnetic run in fifty ended in another state."}, "notes": ["A learned potential took the relaxation's first steps, and DFT finished it. No distortion of lower symmetry was looked for, except any that an order of spins or orbitals brings, so the crystal may be unstable against one.", "The hull is built from a list of measured and predicted phases of these elements, in the same method. Most of those were relaxed by a learned potential and then loosely by DFT, which in a few left the potential's cell as it was.", "In our tests the cohesive energies of 22 transition metals missed by 0.4 eV per atom on average, and a compound carries its elements' errors in proportion.", "The states at the Fermi level are averaged over about 0.1 eV.", "A label such as Ge1 counts that element's sites, in the structure's order.", "The formation energy is relative to hcp Y (ferromagnetic in r²SCAN, unlike the real metal; the moments lower that metal by about 40 meV per Y atom), hcp Zn, fcc Al and diamond Ge.", "Our list of phases has no other structure of this formula, so none was compared."], "values": {"formation_energy_eV_per_atom": -0.519, "energy_above_hull_meV_per_atom": 0, "cohesive_energy_eV_per_atom": 3.91, "band_gap_eV": 0.0, "states_at_fermi_level_per_eV_per_atom": 0.16, "unenhanced_sommerfeld_coefficient_mJ_per_K2_per_mol_of_atoms": 0.37, "density_g_per_cm3": 5.3, "volume_Å3_per_atom": 20.45, "magnetic_order": "none", "dimensions_of_bonding": 3, "is_polar": true, "nearest_neighbours_Å": {"Zn–Ge": 2.5, "Al–Ge": 2.54, "Y–Ge": 2.93}, "neighbours": {"Y": "6 Ge (3 at 2.93 and 3 at 2.98 Å) and 3 Zn at 3.37 Å", "Zn": "4 Ge (3 at 2.50 and 1 at 2.68 Å), 3 Al at 3.03 Å and 3 Y at 3.37 Å", "Al": "4 Ge at 2.54 Å and 3 Zn at 3.03 Å", "Ge1": "3 Al at 2.54 Å, 1 Zn at 2.68 Å and 3 Y at 2.98 Å", "Ge2": "3 Zn at 2.50 Å, 1 Al at 2.54 Å and 3 Y at 2.93 Å"}, "shortest_distances_of_other_pairs_Å": {"Y–Al": 3.55}, "lowest_mixture_of_other_formulas": [{"formula": "YAl2Ge2", "space_group": "P-3m1", "share_of_atoms": 0.487, "formation_energy_eV_per_atom": -0.485, "structure_is_from": "the Materials Project"}, {"formula": "Y4Zn5Ge6", "space_group": "Cmc2_1", "share_of_atoms": 0.345, "formation_energy_eV_per_atom": -0.639, "structure_is_from": "the Materials Project"}, {"formula": "Y2Zn16Al", "space_group": "R3m", "share_of_atoms": 0.101, "formation_energy_eV_per_atom": -0.285, "structure_is_from": "Alexandria"}, {"formula": "Ge", "share_of_atoms": 0.067}], "energy_above_that_mixture_meV_per_atom": -33}, "structure": {"cell": {"a": 4.16, "c": 6.822}, "sites": [["Y", "1a", 0, 0, 0], ["Zn", "1b", "1/3", "2/3", 0.3469], ["Al", "1c", "2/3", "1/3", 0.6173], ["Ge", "1b", "1/3", "2/3", 0.7403], ["Ge", "1c", "2/3", "1/3", 0.2455]], "relaxed_in": "r²SCAN", "before_relaxation": {"source": "a calculated one, made by putting other elements into a structure from the Materials Project or the Crystallography Open Database and relaxing it with the learned potential PET-OMat", "space_group": "P3m1", "cell": {"a": 4.197, "c": 6.824}, "sites": [["Y", "1a", 0, 0, 0], ["Zn", "1b", "1/3", "2/3", 0.3417], ["Al", "1c", "2/3", "1/3", 0.6208], ["Ge", "1b", "1/3", "2/3", 0.7421], ["Ge", "1c", "2/3", "1/3", 0.2439]]}}, "notes_on_the_results": {"notes": ["The relaxed crystal is itself among the listed phases, one built by analogy with a form of GdZnAlGe₂.", "No lower state came from starting with parallel spins.", "Its electrons could fill whole bands, but these overlap the next by at least 0.75 eV."]}, "run_times": {"relaxation_and_ground_state": ["The learned potential PET-MAD, first guess at the structure, which DFT may not use (5 atoms): 18 s on 4 vCPUs (Intel Xeon).", "r²SCAN single point, 5 runs (5 atoms): from 8 s (375 k-points, light settings) to 18 s (1,125 k-points) on 4 vCPUs (AMD EPYC), summing to 59 s.", "r²SCAN relaxation (5 atoms, 450 k-points, 4 steps): 10 s on 4 vCPUs (AMD EPYC).", "r²SCAN single point with band energies (5 atoms, 450 k-points, bands at 258 k-points): 17 s on 4 vCPUs (AMD EPYC).", "Together these used 6.9 vCPU-minutes."]}}